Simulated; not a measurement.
{"material": "amorphous Mg₀.₆La₀.₄O₁.₂ on GaN", "family": "amorphous insulators on GaN and silicon carbide", "design": {"channel": "GaN", "host": "Mg", "guest": "La", "share": 0.4, "nitrogen": 0}, "what": "one cell of amorphous Mg₀.₆La₀.₄O₁.₂", "formula": "La20Mg30O60", "method": "Quenched from the melt with the learned potential PET-MAD, which also gave the vibrations, and relaxed with its cell in r²SCAN (our DFT code). The gap with vibrations is from one snapshot, so its difference from the gap at rest is noisy. A gap is at Γ. It passes over one filled level for every 20 anions, and up to as many empty ones that are spread over fewer than ten atoms. The optical permittivity is from r²SCAN in VASP.", "check_against_measurements": {"summary": "Barriers for holes were compared with 18 photoemission values from three groups, mostly of simple oxides on GaN. A change of insulator within one group's values was 0.63 eV off, against 1.03 eV for predicting no change, but among the metal oxides alone it was hardly better than predicting no change. Barriers for electrons failed the same check (1.6 eV off, no better than no change), and oxynitrides, the interface's own dipole and the other properties are unchecked.", "properties": {"barrier for holes": {"bar": "missed, with an error in a change of 0.63 eV, where 0.5 was allowed and predicting no change gives 1.03", "least_change_taken_as_resolved": "0.65 eV"}}, "failed": {"barrier for electrons": "an error in a change of 1.63 eV, against a bar of 0.50 and 1.60 for predicting no change"}}, "known_limit": "Against 12 measured cases on GaN and SiC, ten of this method's conduction edges were within about 0.8 eV, as often high as low. MgO's was about 3 eV too low, and that of an oxide of Al and Ti 1.5 eV too high. So a change in the barrier for electrons between insulators was no better than predicting none.", "caveats": ["By our own rule, a cell is partly crystallised if its cations' strongest Bragg peak is over half a perfect crystal's. Glassy ones have 0.15 to 0.4 of it, and some lie between.", "The hybrid's gaps of these glasses can miss those of real films by about 2 eV either way. Silica's is 9.9 eV against a measured 8.9 (Afanas'ev and Stesmans, 2000), and MgO's barriers on GaN are 2.3 eV for holes and 0.1 for electrons, against a measured 1.2 and 2.8 (Supardan and colleagues, 2019)."], "quench_ps": 14.4, "partly_crystallised": false, "density_g_cm3": 4.632, "optical_permittivity_zz": 3.512, "gap_ev": {"r2scan": 3.525, "hse06": 4.462, "dielectric_dependent_pbe0": 5.495, "dielectric_dependent_pbe0_with_vibrations": 5.379}, "cations": {"La": {"anions_around": 6.35, "median_bond_angstrom": 2.455}, "Mg": {"anions_around": 4.233, "median_bond_angstrom": 1.993}}, "largest_force_left_ev_angstrom": 0.036, "structure_from_learned_potential": {"lattice_angstrom": [[11.634, 0.0, 0.0], [0.0, 11.634, 0.0], [0.0, 0.0, 11.634]], "sites_fractional": [["Mg", 0.6703, 0.6777, 0.6045], ["O", 0.9246, 0.9944, 0.1064], ["Mg", 0.1902, 0.8803, 0.3574], ["Mg", 0.3817, 0.2653, 0.3784], ["La", 0.1665, 0.1827, 0.5646], ["Mg", 0.7401, 0.3086, 0.4689], ["O", 0.4184, 0.2552, 0.1892], ["La", 0.8772, 0.1369, 0.2772], ["La", 0.5927, 0.5477, 0.0048], ["O", 0.8456, 0.3595, 0.345], ["La", 0.8528, 0.8254, 0.2477], ["O", 0.7989, 0.9531, 0.3878], ["Mg", 0.1735, 0.7636, 0.9065], ["La", 0.9752, 0.2818, 0.9914], ["La", 0.4391, 0.9306, 0.8797], ["La", 0.3577, 0.2961, 0.9983], ["O", 0.5981, 0.9899, 0.0922], ["Mg", 0.6883, 0.7775, 0.8306], ["La", 0.2303, 0.4751, 0.5117], ["O", 0.9939, 0.4803, 0.1081], ["O", 0.6285, 0.9372, 0.823], ["O", 0.2196, 0.7559, 0.4927], ["O", 0.1939, 0.6651, 0.0401], ["Mg", 0.169, 0.3818, 0.7627], ["O", 0.4868, 0.4065, 0.3555], ["O", 0.8648, 0.6156, 0.3165], ["La", 0.4333, 0.0379, 0.2087], ["O", 0.7129, 0.5252, 0.5298], ["O", 0.2373, 0.0077, 0.4643], ["O", 0.1439, 0.9097, 0.9913], ["O", 0.7004, 0.1886, 0.3507], ["O", 0.049, 0.2081, 0.1937], ["O", 0.662, 0.235, 0.7976], ["Mg", 0.6991, 0.3001, 0.9456], ["Mg", 0.358, 0.657, 0.0773], ["Mg", 0.1489, 0.1189, 0.3186], ["O", 0.0939, 0.4887, 0.356], ["Mg", 0.3924, 0.4425, 0.22], ["O", 0.8923, 0.1634, 0.8555], ["O", 0.412, 0.8244, 0.063], ["La", 0.3995, 0.7112, 0.3878], ["O", 0.8346, 0.0519, 0.6439], ["Mg", 0.1305, 0.3542, 0.2477], ["O", 0.0314, 0.8097, 0.3489], ["Mg", 0.9249, 0.7901, 0.7215], ["Mg", 0.9159, 0.9884, 0.5093], ["Mg", 0.98, 0.8716, 0.9946], ["O", 0.9535, 0.7368, 0.0925], ["Mg", 0.2469, 0.8578, 0.1154], ["O", 0.8889, 0.9068, 0.8593], ["La", 0.4048, 0.6002, 0.7475], ["O", 0.222, 0.5332, 0.7082], ["O", 0.4666, 0.5917, 0.191], ["La", 0.6591, 0.5931, 0.336], ["O", 0.7777, 0.222, 0.0758], ["O", 0.4009, 0.5471, 0.9492], ["Mg", 0.153, 0.5052, 0.0171], ["O", 0.5532, 0.3452, 0.0134], ["O", 0.3498, 0.3062, 0.5475], ["O", 0.7641, 0.7916, 0.6788], ["O", 0.0936, 0.3633, 0.6101], ["O", 0.0653, 0.4554, 0.8775], ["O", 0.9876, 0.6311, 0.6088], ["La", 0.9302, 0.4717, 0.4976], ["O", 0.6572, 0.7804, 0.2556], ["O", 0.6117, 0.6353, 0.767], ["O", 0.013, 0.1044, 0.4253], ["Mg", 0.5864, 0.8206, 0.1085], ["O", 0.0101, 0.8805, 0.6072], ["La", 0.6238, 0.3, 0.2049], ["Mg", 0.8057, 0.1993, 0.712], ["Mg", 0.2205, 0.1202, 0.8527], ["Mg", 0.6271, 0.8805, 0.4067], ["O", 0.1376, 0.1823, 0.9806], ["O", 0.6893, 0.7322, 0.9946], ["La", 0.4663, 0.2184, 0.706], ["Mg", 0.101, 0.0569, 0.0895], ["O", 0.4053, 0.565, 0.5358], ["La", 0.0859, 0.6477, 0.2318], ["O", 0.4574, 0.1225, 0.3864], ["La", 0.8954, 0.6003, 0.9695], ["O", 0.833, 0.3295, 0.6097], ["O", 0.5985, 0.2763, 0.5532], ["O", 0.7686, 0.4514, 0.9104], ["La", 0.2141, 0.8969, 0.6481], ["Mg", 0.9585, 0.0305, 0.7634], ["O", 0.214, 0.2668, 0.3659], ["La", 0.7573, 0.0337, 0.9671], ["O", 0.3698, 0.0281, 0.6731], ["O", 0.3035, 0.7911, 0.8019], ["Mg", 0.6987, 0.9509, 0.6626], ["O", 0.2536, 0.7577, 0.2498], ["O", 0.497, 0.4204, 0.7107], ["Mg", 0.8683, 0.4709, 0.2248], ["O", 0.5883, 0.7294, 0.4725], ["Mg", 0.6022, 0.1307, 0.4655], ["O", 0.2134, 0.9999, 0.2124], ["O", 0.2442, 0.4261, 0.1353], ["O", 0.7101, 0.4829, 0.1635], ["Mg", 0.4911, 0.4146, 0.5299], ["Mg", 0.4145, 0.0006, 0.4954], ["La", 0.6907, 0.4359, 0.7156], ["O", 0.2828, 0.2699, 0.7983], ["O", 0.1204, 0.0651, 0.7302], ["O", 0.5874, 0.9862, 0.5414], ["Mg", 0.0454, 0.7499, 0.505], ["O", 0.3717, 0.099, 0.9414], ["O", 0.4521, 0.8976, 0.3568], ["O", 0.0234, 0.709, 0.8426], ["Mg", 0.0698, 0.5815, 0.7456]]}, "structure_after_r2scan": {"lattice_angstrom": [[11.577, -0.009, 0.006], [-0.009, 12.051, 0.095], [0.006, 0.095, 11.48]], "sites_fractional": [["Mg", 0.6833, 0.6821, 0.6125], ["O", 0.9234, 0.9915, 0.1116], ["Mg", 0.1903, 0.8813, 0.3547], ["Mg", 0.3779, 0.2585, 0.3678], ["La", 0.1666, 0.1869, 0.5593], ["Mg", 0.7491, 0.2929, 0.4693], ["O", 0.4251, 0.2245, 0.1873], ["La", 0.8742, 0.126, 0.2713], ["La", 0.5948, 0.551, 0.0027], ["O", 0.8388, 0.3631, 0.3446], ["La", 0.8494, 0.821, 0.2513], ["O", 0.7976, 0.9443, 0.3924], ["Mg", 0.1707, 0.76, 0.9059], ["La", 0.9711, 0.2846, 0.9902], ["La", 0.4314, 0.9317, 0.8704], ["La", 0.3524, 0.2748, 0.0098], ["O", 0.6166, 0.9816, 0.108], ["Mg", 0.682, 0.7755, 0.8369], ["La", 0.2243, 0.4787, 0.5123], ["O", 0.992, 0.4804, 0.106], ["O", 0.6277, 0.9329, 0.8309], ["O", 0.2277, 0.768, 0.4925], ["O", 0.1914, 0.6544, 0.036], ["Mg", 0.1729, 0.3804, 0.7637], ["O", 0.4814, 0.3956, 0.3408], ["O", 0.8649, 0.6146, 0.3136], ["La", 0.4431, 0.0317, 0.2131], ["O", 0.7347, 0.5413, 0.5404], ["O", 0.2335, 0.0086, 0.4629], ["O", 0.1432, 0.9044, 0.9884], ["O", 0.7037, 0.1809, 0.3532], ["O", 0.0431, 0.2067, 0.1878], ["O", 0.6519, 0.2345, 0.802], ["Mg", 0.6891, 0.3037, 0.949], ["Mg", 0.3582, 0.6738, 0.0742], ["Mg", 0.1476, 0.1131, 0.3179], ["O", 0.0991, 0.4844, 0.3453], ["Mg", 0.3892, 0.4601, 0.2155], ["O", 0.8865, 0.1701, 0.8581], ["O", 0.4137, 0.8355, 0.0623], ["La", 0.4019, 0.7182, 0.3838], ["O", 0.8333, 0.0543, 0.649], ["Mg", 0.127, 0.3487, 0.2462], ["O", 0.0329, 0.8049, 0.3441], ["Mg", 0.9244, 0.8132, 0.7374], ["Mg", 0.9147, 0.9862, 0.5129], ["Mg", 0.9789, 0.8739, 0.0024], ["O", 0.9513, 0.7354, 0.089], ["Mg", 0.2504, 0.8717, 0.1141], ["O", 0.8968, 0.9205, 0.8647], ["La", 0.4108, 0.6076, 0.7375], ["O", 0.2337, 0.5266, 0.7142], ["O", 0.4577, 0.604, 0.1951], ["La", 0.6611, 0.5954, 0.3445], ["O", 0.7716, 0.2217, 0.0768], ["O", 0.4142, 0.586, 0.9398], ["Mg", 0.1546, 0.4999, 0.0168], ["O", 0.5432, 0.3548, 0.0205], ["O", 0.346, 0.306, 0.5417], ["O", 0.7671, 0.7976, 0.6887], ["O", 0.0957, 0.3586, 0.6113], ["O", 0.0669, 0.4561, 0.8756], ["O", 0.0316, 0.607, 0.5832], ["La", 0.9298, 0.4676, 0.4963], ["O", 0.6527, 0.7735, 0.264], ["O", 0.6194, 0.6324, 0.7703], ["O", 0.008, 0.0998, 0.4232], ["Mg", 0.5889, 0.8183, 0.1107], ["O", 0.0074, 0.871, 0.6024], ["La", 0.6229, 0.3043, 0.2122], ["Mg", 0.7962, 0.1991, 0.7145], ["Mg", 0.2212, 0.1202, 0.8459], ["Mg", 0.6269, 0.8789, 0.4183], ["O", 0.131, 0.1788, 0.9725], ["O", 0.6907, 0.7301, 0.0003], ["La", 0.4617, 0.2256, 0.7037], ["Mg", 0.0979, 0.0589, 0.0856], ["O", 0.405, 0.5578, 0.5108], ["La", 0.0859, 0.6495, 0.228], ["O", 0.4543, 0.1216, 0.3956], ["La", 0.8989, 0.5981, 0.9659], ["O", 0.8311, 0.3265, 0.6126], ["O", 0.5993, 0.2786, 0.5483], ["O", 0.7687, 0.4478, 0.9098], ["La", 0.2068, 0.9036, 0.6449], ["Mg", 0.9579, 0.0472, 0.7729], ["O", 0.2096, 0.2569, 0.3597], ["La", 0.7537, 0.0368, 0.971], ["O", 0.365, 0.0344, 0.681], ["O", 0.299, 0.7928, 0.7949], ["Mg", 0.6999, 0.9514, 0.6702], ["O", 0.2533, 0.7639, 0.2421], ["O", 0.4953, 0.4264, 0.7013], ["Mg", 0.8647, 0.4736, 0.2241], ["O", 0.5881, 0.7316, 0.4874], ["Mg", 0.6005, 0.1287, 0.4699], ["O", 0.2108, 0.0021, 0.2096], ["O", 0.2483, 0.4132, 0.1298], ["O", 0.7028, 0.4855, 0.1714], ["Mg", 0.4829, 0.4084, 0.5193], ["Mg", 0.4131, 0.0009, 0.5014], ["La", 0.6888, 0.4355, 0.7121], ["O", 0.2852, 0.268, 0.8002], ["O", 0.1161, 0.0683, 0.7245], ["O", 0.5877, 0.9877, 0.5499], ["Mg", 0.0528, 0.7469, 0.503], ["O", 0.3668, 0.0901, 0.9467], ["O", 0.4555, 0.9007, 0.3651], ["O", 0.0209, 0.7061, 0.8317], ["Mg", 0.0809, 0.5825, 0.7423]]}, "run_times": ["r²SCAN and HSE06 on the channel's crystal in our DFT code (4 atoms): 11 s on 16 vCPUs (Intel Xeon).", "melt, quench and vibrations of the glass with PET-MAD, 6 runs (110 atoms): 2,169 to 2,348 s each on 4 vCPUs (AMD EPYC).", "r²SCAN relaxation of the glass in our DFT code, 6 runs (110 atoms): 108 to 551 s each on 16 vCPUs (AMD EPYC).", "levels of the glass in our DFT code, once with HSE06 and twice with dielectric-dependent PBE0, 6 runs (110 atoms): 311 to 497 s each on 16 vCPUs (AMD EPYC).", "melt and quench of the insulator on the channel with PET-MAD, 10 runs (287 atoms): 1,175 to 1,809 s each on 16 vCPUs (AMD EPYC).", "r²SCAN relaxation of the stack in our DFT code, 10 runs (377 atoms): 331 to 1,487 s each on 16 vCPUs (AMD EPYC, Intel Xeon)."]}